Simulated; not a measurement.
{"material": "amorphous Sn₄₃Ge₂₉In₂₈ oxide", "nominal_atomic_percent": {"Ge": 10.14, "In": 9.79, "O": 65.03, "Sn": 15.03}, "how_its_cells_were_made": "The learned potential PET-MAD-S 1.6 cooled 6 melts of about 101 atoms (starting temperature 3400 to 4000 K) at 74 to 89 K/ps, with its pressure corrected to DFT's, to 45% of their starting temperature, and then to 300 K in a few ps. VASP, in r²SCAN+rVV10 without spin, then relaxed each glass's atoms and volume at 0 K. Springs kept the hot anions from pairing. So fast a quench leaves more disorder than a real glass has, and the composition may really crystallise or unmix.", "cell": "Number 6 of 6. One cell's values scatter about the glass's.", "atoms_in_the_cell": {"Ge": 10, "In": 10, "O": 67, "Sn": 16}, "structure": {"method": "A learned potential's quench, last relaxed in r²SCAN+rVV10 by our DFT code.", "cubic_cell_side_angstrom": 10.947, "positions_angstrom": {"Ge": [[5.28, 8.31, 0.68], [7.61, 4.44, 8.23], [6.98, 10.49, 6.12], [10.36, 1.5, 3.18], [2.56, 10.08, 0.45], [2.25, 4.72, 1.03], [3.8, 0.07, 6.8], [1.97, 7.27, 9.94], [0.88, 8.36, 4.16], [9.7, 9.68, 2.34]], "In": [[9.15, 2.74, 5.74], [4.89, 5.23, 9.99], [10.7, 6.52, 1.86], [4.44, 2.85, 4.7], [5.11, 0.6, 9.53], [7.62, 5.54, 0.63], [9.49, 6.18, 5.68], [3.8, 8.61, 4.09], [5.04, 2.66, 1.35], [2.8, 2.52, 9.36]], "O": [[10.49, 10.61, 8.67], [2.18, 7.12, 4.09], [10.16, 10.35, 0.78], [3.77, 6.37, 6.66], [4.45, 10.01, 8.24], [6.12, 8.85, 2.15], [3.53, 2.34, 2.79], [6.02, 0.69, 0.92], [1.97, 8.29, 8.12], [2.0, 9.74, 4.2], [0.97, 1.58, 4.08], [6.16, 2.01, 3.59], [0.13, 3.61, 5.25], [3.71, 7.19, 9.62], [4.38, 10.53, 3.31], [1.11, 5.99, 9.03], [1.3, 4.74, 2.51], [7.2, 0.71, 9.23], [9.74, 4.32, 9.57], [10.46, 1.53, 6.84], [10.75, 2.0, 1.59], [9.31, 1.69, 10.25], [8.15, 10.88, 2.09], [6.87, 4.49, 9.84], [3.78, 9.26, 6.05], [9.57, 4.84, 1.27], [6.89, 3.65, 1.52], [1.44, 8.95, 10.53], [5.73, 6.65, 0.44], [8.18, 0.79, 6.31], [8.33, 9.5, 10.21], [1.51, 3.17, 7.79], [3.63, 8.81, 1.11], [7.45, 5.92, 2.73], [5.85, 7.37, 7.79], [1.83, 0.06, 6.96], [7.61, 7.08, 5.44], [8.79, 8.19, 2.53], [0.77, 5.94, 6.33], [2.75, 4.08, 5.48], [3.17, 1.3, 5.34], [1.44, 3.53, 10.91], [5.47, 0.41, 6.07], [10.82, 8.58, 5.6], [8.07, 6.84, 9.81], [5.78, 9.22, 10.23], [8.29, 2.93, 7.71], [7.63, 9.45, 7.36], [3.45, 4.5, 8.83], [6.16, 4.66, 7.28], [10.62, 6.36, 3.96], [3.97, 4.58, 0.96], [10.4, 7.29, 10.88], [5.61, 4.53, 4.53], [1.83, 6.4, 0.61], [8.92, 2.35, 3.67], [0.29, 8.53, 2.49], [5.3, 7.27, 4.34], [7.04, 9.79, 4.45], [10.18, 10.74, 3.64], [3.11, 0.36, 10.32], [8.82, 5.66, 7.59], [10.22, 8.12, 8.36], [8.28, 4.49, 5.1], [3.94, 1.53, 7.87], [1.77, 10.92, 1.71], [4.71, 2.57, 10.28]], "Sn": [[7.15, 8.4, 8.96], [6.28, 0.05, 2.92], [1.3, 2.08, 6.13], [10.0, 6.24, 9.16], [7.14, 7.74, 3.58], [7.31, 3.96, 3.45], [10.3, 9.18, 10.15], [3.96, 8.13, 7.73], [5.77, 6.08, 5.97], [10.32, 3.29, 0.19], [7.97, 0.37, 0.15], [8.99, 1.08, 8.22], [2.25, 5.08, 7.38], [1.29, 5.15, 4.5], [2.61, 0.6, 3.37], [0.58, 9.45, 7.28]]}}, "density": {"method": "The volume that VASP's r²SCAN+rVV10 gave after the learned potential's quench.", "known_error": "It was 4% from the measured density (root mean square) in 45 oxide glasses and dense films.", "g_per_cm3": 6.13}, "thermal_conductivity": {"method": "Calculated by the harmonic theory of Allen and Feldman, in r²SCAN+rVV10 without spin, by our plane-wave PAW DFT code. That relaxed the cell's atoms again at its volume, to 0.003 eV/Å, and found its force constants by perturbation theory, at 500 eV and Γ. They were interpolated to 4×4×4 wavevectors, with the long-ranged forces of the Born charges. A mode's diffusivity sums its couplings to the others by the heat flux, and we gave that sum's delta function a Gaussian's standard deviation of 1 meV, which is four spacings of the lower half of the modes. The modes have Bose–Einstein statistics, and the structure is frozen at every temperature. Anharmonicity, the long free paths of sound waves, any electrons' heat and a film's interfaces are left out.", "known_error": "It usually reads low, and it failed its check on films. For about 55 bulk oxide glasses at room temperature, it gave a median 0.8 of the measured value, and 0.65 to 1.1 for eight in ten. About a quarter of those were measured as diffusivities, which we multiplied by our own heat capacities. For 19 oxide and nitride films the median was 0.8 too, but that range was 0.5 to 1.6, and it predicted the changes between one laboratory's films no better than assuming none. In–Zn and In–Ga–Zn oxides read 0.45 to 0.75, and no oxide of Hf or Zr could be checked. Other temperatures are nearly unchecked, and the cold values can be much lower still, as Si₃N₄'s was at 100 K.", "at_300_k_w_per_m_k": 0.784, "along_x_y_and_z_at_300_k_w_per_m_k": [0.776, 0.769, 0.808], "by_temperature_w_per_m_k": {"100 K": 0.434, "150 K": 0.575, "200 K": 0.671, "250 K": 0.738, "300 K": 0.784, "400 K": 0.842, "500 K": 0.874, "600 K": 0.892}}, "dielectric_response": {"method": "Perturbation theory in r²SCAN+rVV10 by our DFT code, on a shifted 2×2×2 mesh, with the ions' part from the harmonic modes at Γ. One soft mode can dominate that part in a cell.", "known_error": "These weren't themselves checked against measurements. In 356 oxide cells both constants were a median 2% above those of a method in VASP, whose static constant erred by about 25% against measured oxides. That one was 1.6 to 1.8 times too high for five of nine films with much La or Zr, and only 0.4 to 0.6 of the four highest measured constants, those of Nb₂O₅, SrTa₂O₆, LaLuO₃ and a bismuth borate.", "electronic_dielectric_constant": 4.06, "static_dielectric_constant": 15.4, "mean_born_charges_e": {"Ge": 3.63, "In": 3.38, "O": -2.03, "Sn": 4.1}}, "run_times": ["r²SCAN+rVV10 relaxation, perturbation theory with a field and Allen–Feldman sums in our DFT code (103 atoms): 874 s on 16 vCPUs (AMD EPYC)."]}